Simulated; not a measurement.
{"formula": "Mg6PdAg2", "space_group": "P-3m1", "property": "Bader charges", "method": {"name": "r²SCAN, with Bader's analysis of the density", "program": "our DFT code", "known_error": "In our tests on over 100 crystals, our DFT code's and VASP's mean charges of an element differed by 0.01 e in the median, and by about 0.3 e at most, in perchlorates, where our DFT code's match a calculation with all the electrons."}, "notes": ["Sites are numbered by element in the order of the structure's list, and are given only where an element's atoms differ by 0.05 e or more.", "A Bader charge is not an oxidation state: in a salt it's usually smaller, and in an alloy it also counts how the atoms share the space.", "Our own script averages the atoms' charges, and gives any maximum of the density on a bond between two like atoms of a non-metal or metalloid to those atoms.", "Electrons between the atoms, as in an electride, count as an atom's unless the density has a maximum there."], "structure": {"cell": {"a": 4.712, "c": 8.735}, "sites": [["Mg", "2c", 0, 0, 0.3041], ["Mg", "2d", "1/3", "2/3", 0.0903], ["Mg", "2d", "1/3", "2/3", 0.4426], ["Pd", "1a", 0, 0, 0], ["Ag", "2d", "1/3", "2/3", 0.7657]], "relaxed_in": "r²SCAN", "starting_structure": "a calculated one from the Alexandria database"}, "values": {"mean_charges_e": {"Mg": 1.35, "Pd": -2.17, "Ag": -2.97}, "charges_of_unlike_sites_e": {"Mg1": 1.42, "Mg2": 1.54, "Mg3": 1.1}, "mean_basin_volumes_Å3": {"Mg": 8.2, "Pd": 32.7, "Ag": 43.0}}, "ground_state": {"method": "r²SCAN", "program": "our DFT code", "energy_above_hull_meV_per_atom": 38, "magnetic_order": "none"}, "run_times": {"this_property": ["Our DFT code, r²SCAN single point with Bader charges (9 atoms, 648 k-points): 21 s on 4 vCPUs (AMD EPYC)."]}}